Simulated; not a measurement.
{"formula": "CsKReF6", "space_group": "P-31c", "property": "relaxed structure and formation energy", "method": {"name": "r²SCAN", "program": "dft", "known_error": "On oxides and halides in our tests, it missed measured formation enthalpies by 0.07 eV per atom and volumes by 1% on average. Its competing phases and elements may have used any of our builds. Put on one zero, their energies agreed within 0.13 meV per atom in nine of ten, but about one magnetic run in fifty ended in another state."}, "notes": ["A learned potential took the relaxation's first steps, and DFT finished it. No distortion of lower symmetry was looked for, except any that an order of spins or orbitals brings, so the crystal may be unstable against one.", "The values with spin–orbit coupling rest on a further run, with no atom moved and the spins started along c. All the others leave it out.", "The hull is built from a list of measured and predicted phases of these elements, in the same method. Most of those were relaxed by a learned potential and then loosely by DFT, which in a few left the potential's cell as it was.", "In our tests the cohesive energies of 22 transition metals missed by 0.4 eV per atom on average, and a compound carries its elements' errors in proportion.", "The formation energy is relative to bcc Cs, bcc K, hcp Re and F₂ molecules.", "Our list of phases has no other structure of this formula, so none was compared.", "With spin–orbit coupling a gap in r²SCAN is usually too narrow, so it needn't be nearer the real one than the gap without.", "The magnetic orders were compared without spin–orbit coupling, which is strong on Re, and can change which is lowest.", "r²SCAN can choose the wrong magnetic order, or give one to a crystal that really has none."], "caution": "Some of these results are doubtful; see the notes after them.", "structure": {"cell": {"a": 6.388, "c": 11.46}, "sites": [["Cs", "2b", 0, 0, 0], ["K", "2c", "1/3", "2/3", 0.25], ["Re", "2d", "2/3", "1/3", 0.25], ["F", "12i", 0.077, 0.4145, 0.6536]], "relaxed_in": "r²SCAN", "before_relaxation": {"source": "a calculated one from the Alexandria database", "space_group": "P-31c", "cell": {"a": 6.596, "c": 10.641}, "sites": [["Cs", "2b", 0, 0, 0], ["K", "2c", "1/3", "2/3", 0.25], ["Re", "2d", "2/3", "1/3", 0.25], ["F", "12i", 0.0782, 0.4173, 0.6474]]}}, "values": {"formation_energy_eV_per_atom": -2.743, "energy_above_hull_meV_per_atom": 43, "cohesive_energy_eV_per_atom": 4.34, "band_gap_eV": 2.75, "gap_is_direct": false, "least_direct_gap_eV": 3.65, "density_g_per_cm3": 3.87, "volume_Å3_per_atom": 22.5, "magnetic_order": "ferromagnetic", "kind_of_order_is_decided_in_this_method": false, "net_moment_μB_per_formula_unit": 3.0, "formation_energy_with_spin_orbit_eV_per_atom": -2.736, "band_gap_with_spin_orbit_eV": 2.34, "dimensions_of_bonding": 3, "is_polar": false, "nearest_neighbours_Å": {"Re–F": 1.96, "K–F": 2.65, "Cs–F": 3.01}, "neighbours": {"Cs": "6 F at 3.01 Å [CsF₆ octahedron]", "K": "6 F at 2.65 Å", "Re": "6 F at 1.96 Å [ReF₆ octahedron]", "F": "1 Re at 1.96 Å, 1 K at 2.65 Å and 1 Cs at 3.01 Å"}, "shortest_distances_of_other_pairs_Å": {"K–Re": 3.69}, "lowest_mixture_of_other_formulas": [{"formula": "Cs2ReF6", "space_group": "P-3m1", "share_of_atoms": 0.5, "formation_energy_eV_per_atom": -2.798, "structure_is_from": "the Materials Project"}, {"formula": "K2ReF6", "space_group": "P-3m1", "share_of_atoms": 0.5, "formation_energy_eV_per_atom": -2.774, "structure_is_from": "the Materials Project"}], "energy_above_that_mixture_meV_per_atom": 43}, "notes_on_the_results": {"notes": ["The lowest orders that were compared lie within 1 meV per magnetic atom of each other, so in this method the crystal would order only below about 10 K, if at all, unless other pairs of spins couple more strongly.", "The magnetic order is undecided, since the lowest states are too close to rank with confidence.", "The band gap runs from the top of the valence bands at Γ in the majority spin to the bottom of the conduction bands at Γ in the other. The least direct gap within one spin lies at Γ.", "Without a U, the gap in r²SCAN of a compound with moments on an open d shell can be several times too narrow."]}, "run_times": {"relaxation_and_ground_state": ["The learned potential PET-MAD, first guess at the structure, which DFT may not use (18 atoms): 14 s on 4 vCPUs (AMD EPYC).", "r²SCAN single point, 4 runs (18 atoms, 32 k-points): from 5 s (light settings) to 21 s (spin-polarised) on 4 vCPUs, summing to 44 s.", "r²SCAN single point, 13 runs (spin-polarised): from 8 s (36 atoms, 16 k-points, light settings) to 35 s (36 atoms, 50 k-points, light settings) on 16 vCPUs (Intel Xeon), summing to 4.0 min.", "r²SCAN relaxation, 3 runs (spin-polarised): from 20 s (36 atoms, 12 k-points, 6 steps) to 27 s (18 atoms, 32 k-points, 6 steps) on 16 vCPUs, summing to 69 s.", "r²SCAN single point with band energies, 2 runs (18 atoms, 144 k-points, spin-polarised): 14 s (bands at 38 k-points) and 20 s (bands at 22 k-points) on 16 vCPUs.", "r²SCAN single point with band energies (18 atoms, 18 k-points, bands at 7 k-points, spin-polarised): 34 s on 4 vCPUs (Intel Xeon).", "r²SCAN+SOC single point with band energies, 2 runs (18 atoms, 18 k-points): 20 s (bands at 7 k-points) and 25 s (with a search for the band edges over many further k-points) on 16 vCPUs (Intel Xeon).", "Together these used 1.8 vCPU-hours."]}}